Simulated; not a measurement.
{"formula": "KCrV2O7", "space_group": "P2/c", "property": "refractive index and optical absorption", "method": {"name": "r²SCAN+U by independent particles, moved to HSE06's gap, without excitons, local fields, phonons or spin–orbit coupling", "program": "dft", "known_error": "We have no test on magnets, and in our tests on 54 other crystals with direct gaps over 1.2 eV, it missed the refractive index measured below the gap by 3% on average."}, "notes": ["In a magnet one shift for all transitions is crude, and those within an ion's own shell, which colour many such crystals, are missing.", "The onsets share the error of HSE06's gap. In our tests on 44 magnetic insulators of 3d metals, HSE06 missed the measured gap, mostly an edge of absorption, by 0.7 eV on average, and was usually too wide.", "The remaining notes are on the crystal's structure and ground state.", "In our tests on oxides, the gap in r²SCAN with a U missed measured ones by 0.5 eV on average, and was about as often too wide as too narrow.", "r²SCAN+U can choose the wrong magnetic order, or give one to a crystal that really has none."], "caution": "The crystal's structure or ground state is in some doubt; see the notes after the results.", "structure": {"cell": {"a": 8.107, "b": 4.846, "c": 6.859, "beta": 101.44}, "sites": [["K", "2e", 0, 0.3966, 0.25], ["Cr", "2b", 0.5, 0.5, 0], ["V", "4g", 0.3237, 0.0023, 0.1225], ["O", "2f", 0.5, 0.7138, 0.25], ["O", "4g", 0.1424, 0.1302, 0.6195], ["O", "4g", 0.2875, 0.3223, 0.0193], ["O", "4g", 0.3842, 0.1594, 0.3869]], "relaxed_in": "r²SCAN+U (U = 1 eV on Cr and 1 eV on V)", "starting_structure": "a calculated one from the Materials Project"}, "values": {"refractive_index_at_long_wavelengths": 2.15, "electronic_permittivity": 4.61, "refractive_index_at_589_nm": 2.23, "refractive_index_at_589_nm_by_polarisation": {"at 47° from c": 2.13, "at 36° from a": 2.22, "along b": 2.34}, "birefringence_at_long_wavelengths": 0.188, "birefringence_at_589_nm": 0.218, "abbe_number": 18, "onset_of_direct_absorption_at_1_per_μm_eV": 3.39, "onset_above_band_gap_eV": 0.29, "onset_of_direct_absorption_at_10_per_μm_eV": 3.51, "direct_absorption_at_589_nm_per_μm": 0, "efficiency_of_an_ideal_solar_cell_0.5_μm_thick_by_direct_absorption_percent": 1.7}, "ground_state": {"method": "r²SCAN+U", "program": "dft", "energy_above_hull_meV_per_atom": 2, "magnetic_order": "ferromagnetic", "kind_of_order_is_decided_in_this_method": false}, "notes_on_the_results": {"notes": ["Every transition is moved up by 1.39 eV, which makes the least direct gap 3.29 eV, as in HSE06. The band gap in HSE06 is 3.10 eV, and without a phonon or the flip of a spin nothing is absorbed between the two.", "The transition across r²SCAN+U's least direct gap, at Γ, is forbidden or nearly so: its Kane energy 2|p|²/m is under 0.01 eV. The first transition at that point whose mean Kane energy is 1 eV or more lies 2.36 eV higher.", "Some polarisation reaches 1 per μm at 3.35 eV, and at 3.59 eV all of them do, a spread of 0.24 eV. The first polarisation lies at 14° from c and the last perpendicular to the bc plane, 75° apart.", "Up to 10 eV, the mean ε₂, smoothed, has peaks of 1.6 at 3.9 eV, 5.7 at 6.0 eV and 6.1 at 8.3 eV.", "Sunlight (AM1.5G) offers 1.3 mA/cm² above the band gap of 3.10 eV, of which a film 500 nm thick on a mirror, with no reflection at its front, absorbs 0.7 by direct transitions. With only the radiative loss of a perfect absorber with that gap, a film's efficiency would be 1.7%.", "The remaining notes are on the crystal's structure and ground state.", "The magnetic order is undecided, since the lowest states are too close to rank with confidence."]}, "run_times": {"this_property": ["HSE06 single point with band energies (22 atoms, 45 k-points, bands at 11 k-points, spin-polarised): 84 s on 16 vCPUs (AMD EPYC).", "r²SCAN+U single point with independent-particle optics, 2 runs (22 atoms, 192 k-points, spin-polarised): 64 s (1 k-point for the optics, 61 empty bands) and 18 min (90 empty bands) on 16 vCPUs (AMD EPYC).", "Together these used 5.4 vCPU-hours."]}}